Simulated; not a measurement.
{"formula": "AuAsAt", "space_group": "P-1", "property": "refractive index and optical absorption", "method": {"name": "r²SCAN+rVV10 by independent particles, moved to HSE06's gap, without excitons, local fields, phonons or spin–orbit coupling", "program": "dft", "known_error": "In our tests on 54 crystals with direct gaps over 1.2 eV, it missed the refractive index measured below the gap by 3% on average, while Abbe numbers were about a quarter too high, and absorption near the edge was often only half the measured."}, "notes": ["Local fields would lower the index and the absorption most for light polarised perpendicular to its layers. In our tests on four layered semiconductors, that index less the one within the layers was 0.2 to 0.6 too high, so a large birefringence may be half the real one, and a small one many times too small or of the wrong sign. If p, d or f levels of Au and At form a band edge, spin–orbit coupling mixes them, which can shrink the spread between polarisations.", "The onsets share the error of HSE06's gap. We have no test against measurement on compounds of Po or At, and in our tests on 56 of Tl, Pb or Bi, HSE06 without spin–orbit coupling missed the measured gap by 0.5 eV on average, and was usually too wide.", "Coordinates of k are in the reciprocal axes of the conventional cell.", "The remaining notes are on the crystal's structure and ground state.", "Nearly all the compounds of At from which the hull is built are copies of like elements' compounds, so a missing competing phase is likelier than usual.", "Spin–orbit coupling, left out unless a result names it, is strong in At. In our r²SCAN tests it raised four astatides' formation energies by 0.2 eV per At atom, lowered KAtF₄'s by as much, and narrowed the astatides' gaps by up to 0.9 eV.", "With spin–orbit coupling a gap in r²SCAN+rVV10 is usually too narrow, so it needn't be nearer the real one than the gap without."], "caution": "Some of these results are doubtful; see the notes after them.", "structure": {"cell": {"a": 4.24, "b": 4.671, "c": 9.948, "alpha": 79.8, "beta": 80.67, "gamma": 76.9}, "sites": [["Au", "2i", 0.1168, 0.3145, 0.3259], ["As", "2i", 0.2613, 0.6638, 0.4549], ["At", "2i", 0.2891, 0.813, 0.848]], "relaxed_in": "r²SCAN+rVV10", "starting_structure": "a guess, made by putting other elements into another crystal's structure, with its cell estimated from like compounds, by learned potentials and a fit to DFT's volumes"}, "values": {"refractive_index_at_long_wavelengths": 3.52, "electronic_permittivity": 12.4, "refractive_index_at_589_nm": 4.57, "refractive_index_at_589_nm_by_polarisation": {"at 24° from b": 2.51, "at 5° from a": 4.69, "at 15° from c": 5.87}, "birefringence_at_long_wavelengths": 0.758, "birefringence_at_589_nm": 3.356, "abbe_number": null, "onset_of_direct_absorption_at_1_per_μm_eV": 1.21, "onset_above_band_gap_eV": 0.37, "onset_of_direct_absorption_at_10_per_μm_eV": 1.54, "direct_absorption_at_589_nm_per_μm": 28, "efficiency_of_an_ideal_solar_cell_0.5_μm_thick_by_direct_absorption_percent": 19.9}, "ground_state": {"method": "r²SCAN+rVV10", "program": "dft", "energy_above_hull_meV_per_atom": 42, "magnetic_order": "none"}, "notes_on_the_results": {"notes": ["Every transition is moved up by 0.33 eV, which makes the least direct gap 1.17 eV, as in HSE06. The band gap in HSE06 is 0.84 eV, and without phonons nothing is absorbed between the two.", "The transition across r²SCAN+rVV10's least direct gap, at a point near k = (0.06, −0.18, 0.18), is allowed: its Kane energy 2|p|²/m is 1.40 eV, as a mean over polarisations.", "Some polarisation reaches 1 per μm at 1.17 eV, and at 1.52 eV all of them do, a spread of 0.35 eV. The first polarisation lies at 32° from b and the last at 17° from c, 80° apart.", "Up to 8 eV, the mean ε₂, smoothed by 0.1 eV, has peaks of 19 at 2.5 eV and 9.3 at 5.1 eV.", "Light of 589 nm lies above the direct gap, so the index there is the real part of a complex one, which we haven't tested and which can change fast with the wavelength. The mean index doesn't rise from 656 nm to 486, where it is 4.09 and 3.58, so it has no Abbe number.", "Sunlight (AM1.5G) offers 52.6 mA/cm² above the band gap of 0.84 eV, of which a film 500 nm thick on a mirror, with no reflection at its front, absorbs 39.6 by direct transitions. With only the radiative loss of a perfect absorber with that gap, a film's efficiency would be 19.9%.", "Spin–orbit coupling, which is left out, narrows the least direct gap by 0.19 eV, and may move the onsets by as much.", "The remaining notes are on the crystal's structure and ground state.", "At its size, the gap in r²SCAN+rVV10 is typically 20 to 40% too narrow, by our tests, and can be under half the real one."]}, "run_times": {"this_property": ["HSE06 single point with band energies (6 atoms, 96 k-points, bands at 10 k-points): 37 s on 16 vCPUs (AMD EPYC).", "r²SCAN+rVV10 single point with independent-particle optics, 2 runs (6 atoms, 210 k-points): 24 s (1 k-point for the optics, 11 empty bands) and 5.3 min (34 empty bands, k·p interpolation between the k-points) on 16 vCPUs.", "Together these used 1.7 vCPU-hours."]}}